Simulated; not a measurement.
{"formula": "Ba2AlSbSe5", "space_group": "Cmc2_1", "property": "effective masses", "method": {"name": "r²SCAN+rVV10 without spin–orbit coupling or phonons, as the bare bands' conductivity masses, averaged over each edge's carriers at 300 K", "program": "The DFT code and BoltzTraP2 26.3.1", "known_error": "In our tests against HSE06 with spin–orbit coupling, r²SCAN's mean masses were 8% off for the electrons of 12 semiconductors and 13% off for the holes of nine, which were mostly too light."}, "notes": ["A carrier's mass is the harmonic mean over directions.", "The distance to the next band is the least at one k-point, among the states within 0.1 eV of the edge.", "Spin–orbit coupling on its heavy atoms can change the masses markedly.", "Coordinates of k are in the reciprocal axes of the conventional cell.", "The remaining notes are on the crystal's structure and ground state.", "The gap in r²SCAN+rVV10 is typically 20 to 30% too narrow, by our tests."], "values": {"electron_mass_mₑ": 0.62, "electron_masses_by_direction_mₑ": {"along a": 0.22, "along b": 4.4, "along c": 5.7}, "electron_density_of_states_mass_mₑ": 1.8, "effective_density_of_conduction_states_at_300_K_per_cm3": 6.1e+19, "conduction_bottom_at": "near k = (0, 0.77, 0)", "distance_to_the_next_conduction_band_eV": 0.0, "hole_mass_mₑ": 0.86, "hole_masses_by_direction_mₑ": {"along a": 0.5, "along c": 0.88, "along b": 2.8}, "hole_density_of_states_mass_mₑ": 1.6, "effective_density_of_valence_states_at_300_K_per_cm3": 4.9e+19, "valence_top_at": "near k = (0.23, 0.92, 0)", "distance_to_the_next_valence_band_eV": 0.09}, "structure": {"cell": {"a": 4.199, "b": 18.597, "c": 13.451}, "sites": [["Ba", "4a", 0, 0.1157, 0], ["Ba", "4a", 0, 0.1297, 0.3587], ["Al", "4a", 0, 0.4472, 0.2663], ["Sb", "4a", 0, 0.2039, 0.6548], ["Se", "4a", 0, 0.0251, 0.6747], ["Se", "4a", 0, 0.291, 0.0149], ["Se", "4a", 0, 0.3207, 0.3102], ["Se", "4a", 0, 0.3435, 0.6776], ["Se", "4a", 0, 0.494, 0.9211]], "relaxed_in": "r²SCAN+rVV10", "starting_structure": "a calculated one from the Alexandria database"}, "ground_state": {"method": "r²SCAN+rVV10", "program": "dft", "energy_above_hull_meV_per_atom": 13, "magnetic_order": "none"}, "run_times": {"this_property": ["r²SCAN+rVV10 single point with band energies, 6 runs (18 atoms, 20 k-points): from 23 s (bands at 28 k-points) to 2.1 min (bands at 320 k-points) on 16 vCPUs (AMD EPYC), summing to 8.6 min.", "r²SCAN+rVV10 single point with band energies (18 atoms, 20 k-points, bands at 2 k-points): 21 s on 4 vCPUs (AMD EPYC).", "BoltzTraP2, band interpolation and Boltzmann transport (18 atoms, 5 bands, 653 irreducible k-points): 16 s on 4 vCPUs (AMD EPYC).", "Together these used 2.3 vCPU-hours."]}}